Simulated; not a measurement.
{"formula": "Rh4Pd5Si4", "space_group": "I4/m", "property": "Bader charges", "method": {"name": "r²SCAN, with Bader's analysis of the density", "program": "our DFT code", "known_error": "In our tests on over 100 crystals, our DFT code's and VASP's mean charges of an element differed by 0.01 e in the median, and by about 0.3 e at most, in perchlorates, where our DFT code's match a calculation with all the electrons."}, "notes": ["Sites are numbered by element in the order of the structure's list, and are given only where an element's atoms differ by 0.05 e or more.", "A Bader charge is not an oxidation state: in a salt it's usually smaller, and in an alloy it also counts how the atoms share the space.", "Our own script averages the atoms' charges, and gives any maximum of the density on a bond between two like atoms of a non-metal or metalloid to those atoms.", "Electrons between the atoms, as in an electride, count as an atom's unless the density has a maximum there."], "values": {"mean_charges_e": {"Rh": -0.56, "Pd": -0.29, "Si": 0.92}, "charges_of_unlike_sites_e": {"Pd1": -0.42, "Pd2": -0.25}, "mean_basin_volumes_Å3": {"Rh": 15.4, "Pd": 15.6, "Si": 10.1}}, "structure": {"cell": {"a": 9.649, "c": 3.866}, "sites": [["Rh", "8h", 0.1107, 0.401, 0], ["Pd", "2a", 0, 0, 0], ["Pd", "8h", 0.3133, 0.6157, 0], ["Si", "8h", 0.0839, 0.7513, 0]], "relaxed_in": "r²SCAN", "starting_structure": "a calculated one from the Alexandria database"}, "ground_state": {"method": "r²SCAN", "program": "our DFT code", "energy_above_hull_meV_per_atom": 98, "magnetic_order": "none"}, "run_times": {"this_property": ["Our DFT code, r²SCAN single point with Bader charges (13 atoms, 648 k-points): 33 s on 16 vCPUs (Intel Xeon)."]}}